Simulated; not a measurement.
{"formula": "Ga2SeS2", "space_group": "Cc", "property": "infrared spectrum", "method": {"name": "r²SCAN, from the harmonic vibrations at Γ and the Born charges", "program": "dft", "known_error": "In our tests of r²SCAN on 200 measured infrared and Raman lines of 41 crystals, half of the frequencies were within 1.6% and nine in ten within 7%, soft ones worst, but no intensity was compared with a measurement."}, "notes": ["By symmetry, the optical modes are 13A′ + 14A″, seen in both Raman and infrared spectra.", "Only a few kinds of bond are examined in naming a mode's motion, so it may also stretch others.", "The lines are at their harmonic, transverse frequencies. Stability away from Γ wasn't calculated. Intensities are areas, averaged over directions and for a mole of the formula as it's written. A relative one has the largest as 100. Brackets give the direction of the field that is absorbed. Only the main shares of the kinetic energy are given.", "The remaining notes are on the crystal's structure and ground state.", "The gap in r²SCAN is typically 20 to 30% too narrow, by our tests."], "values": {"infrared_active_lines": 27, "strongest_line_cm-1": 338, "its_intensity_km_per_mol": 290, "total_intensity_km_per_mol": 1431, "highest_polar_longitudinal_frequency_cm-1": 422, "lines": [{"frequency_cm-1": 65, "symmetry": "A′ (⊥ b)", "relative_intensity": 2, "raman_active": true, "kinetic_energy": "Ga 46%, S 30%, Se 24%"}, {"frequency_cm-1": 72, "symmetry": "A″ (∥ b)", "relative_intensity": 0, "raman_active": true, "kinetic_energy": "Ga 47%, Se 32%, S 21%"}, {"frequency_cm-1": 86, "symmetry": "A′ (⊥ b)", "relative_intensity": 13, "raman_active": true, "kinetic_energy": "S 59%, Ga 37%"}, {"frequency_cm-1": 90, "symmetry": "A″ (∥ b)", "relative_intensity": 1, "raman_active": true, "kinetic_energy": "Ga 60%, Se 30%"}, {"frequency_cm-1": 103, "symmetry": "A′ (⊥ b)", "relative_intensity": 3, "raman_active": true, "kinetic_energy": "Ga 62%, S 21%, Se 17%"}, {"frequency_cm-1": 103, "symmetry": "A″ (∥ b)", "relative_intensity": 3, "raman_active": true, "kinetic_energy": "S 59%, Ga 32%"}, {"frequency_cm-1": 120, "symmetry": "A′ (⊥ b)", "relative_intensity": 3, "raman_active": true, "kinetic_energy": "Ga 41%, Se 38%, S 20%"}, {"frequency_cm-1": 128, "symmetry": "A″ (∥ b)", "relative_intensity": 0, "raman_active": true, "kinetic_energy": "Ga 50%, Se 37%"}, {"frequency_cm-1": 139, "symmetry": "A′ (⊥ b)", "relative_intensity": 4, "raman_active": true, "kinetic_energy": "Ga 51%, S 40%"}, {"frequency_cm-1": 140, "symmetry": "A″ (∥ b)", "relative_intensity": 3, "raman_active": true, "kinetic_energy": "S 55%, Ga 42%"}, {"frequency_cm-1": 160, "symmetry": "A″ (∥ b)", "relative_intensity": 7, "raman_active": true, "kinetic_energy": "Ga 51%, S 37%"}, {"frequency_cm-1": 188, "symmetry": "A′ (⊥ b)", "relative_intensity": 16, "raman_active": true, "kinetic_energy": "Ga 39%, Se 33%, S 28%"}, {"frequency_cm-1": 220, "symmetry": "A″ (∥ b)", "relative_intensity": 15, "raman_active": true, "kinetic_energy": "Ga 49%, Se 47%"}, {"frequency_cm-1": 221, "symmetry": "A′ (⊥ b)", "relative_intensity": 39, "raman_active": true, "kinetic_energy": "Se 57%, Ga 39%"}, {"frequency_cm-1": 224, "symmetry": "A″ (∥ b)", "relative_intensity": 35, "raman_active": true, "kinetic_energy": "Se 59%, Ga 39%"}, {"frequency_cm-1": 230, "symmetry": "A′ (⊥ b)", "relative_intensity": 23, "raman_active": true, "kinetic_energy": "Se 53%, Ga 39%"}, {"frequency_cm-1": 236, "symmetry": "A″ (∥ b)", "relative_intensity": 0, "raman_active": true, "kinetic_energy": "Ga 54%, Se 39%"}, {"frequency_cm-1": 256, "symmetry": "A′ (⊥ b)", "relative_intensity": 10, "raman_active": true, "kinetic_energy": "Ga 49%, S 44%"}, {"frequency_cm-1": 273, "symmetry": "A″ (∥ b)", "relative_intensity": 7, "raman_active": true, "kinetic_energy": "Ga 52%, S 45%", "motion": "stretches Ga–S"}, {"frequency_cm-1": 305, "symmetry": "A′ (⊥ b)", "relative_intensity": 78, "raman_active": true, "kinetic_energy": "S 77%, Ga 22%", "motion": "stretches Ga–S"}, {"frequency_cm-1": 325, "symmetry": "A″ (∥ b)", "relative_intensity": 5, "raman_active": true, "kinetic_energy": "S 90%", "motion": "stretches Ga–S"}, {"frequency_cm-1": 331, "symmetry": "A″ (∥ b)", "relative_intensity": 1, "raman_active": true, "kinetic_energy": "S 91%", "motion": "stretches Ga–S"}, {"frequency_cm-1": 338, "symmetry": "A′ (⊥ b)", "relative_intensity": 100, "raman_active": true, "kinetic_energy": "S 82%, Ga 18%", "motion": "stretches Ga–S"}, {"frequency_cm-1": 373, "symmetry": "A″ (∥ b)", "relative_intensity": 9, "raman_active": true, "kinetic_energy": "S 64%, Ga 35%", "motion": "stretches Ga–S"}, {"frequency_cm-1": 376, "symmetry": "A′ (⊥ b)", "relative_intensity": 14, "raman_active": true, "kinetic_energy": "S 63%, Ga 36%", "motion": "stretches Ga–S"}, {"frequency_cm-1": 397, "symmetry": "A′ (⊥ b)", "relative_intensity": 26, "raman_active": true, "kinetic_energy": "S 79%, Ga 21%", "motion": "stretches Ga–S"}, {"frequency_cm-1": 397, "symmetry": "A″ (∥ b)", "relative_intensity": 77, "raman_active": true, "kinetic_energy": "S 78%, Ga 22%", "motion": "stretches Ga–S"}]}, "structure": {"cell": {"a": 11.375, "b": 6.634, "c": 7.21, "beta": 121.1}, "sites": [["Ga", "4a", 0, 0.0601, 0], ["Ga", "4a", 0.1631, 0.3959, 0.4982], ["Se", "4a", 0.0225, 0.4151, 0.106], ["S", "4a", 0.2011, 0.0909, 0.6407], ["S", "4a", 0.3643, 0.4217, 0.123]], "relaxed_in": "r²SCAN", "starting_structure": "a calculated one from the Open Quantum Materials Database"}, "ground_state": {"method": "r²SCAN", "program": "dft", "energy_above_hull_meV_per_atom": 2, "magnetic_order": "none"}, "notes_on_the_results": {"notes": ["The Born charges, as means over directions and each element's atoms, are 2.65 for Ga, −1.63 for Se and −1.83 for S. A line's dipole needn't follow from the mean Born charges, since their principal values run from −2.18 to −0.67 for Se and from −2.62 to −1.01 for S."]}, "run_times": {"this_property": ["r²SCAN DFPT Γ-point phonons, permittivity and Born charges with their ground state (10 atoms, 4×4×4 k-mesh, further k-points of its own for the field's response): 69 s on 16 vCPUs (Intel Xeon)."]}}